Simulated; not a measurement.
{"formula": "H2Si2O3", "space_group": "R-3", "property": "band gap under pressure", "method": {"name": "r²SCAN+rVV10, from cells of slightly less and more volume with the shape and atoms relaxed, at 0 K", "program": "dft", "known_error": "In our tests of r²SCAN on nine mostly stiff crystals without moments, the gap's dE/d ln V was on average 1.0 eV from the measured one and its dE/dP 7 meV per GPa, though a soft crystal's error per GPa can be many times that."}, "notes": ["Its molecules, chains or layers are only weakly bound to one another, so the modulus, and any slope per GPa, is rough.", "The remaining notes are on the crystal's structure and ground state.", "In a crystal of molecules, the gap in r²SCAN+rVV10 was typically 35 to 45% narrower than by G₀W₀ in our tests."], "caution": "Some of these results are doubtful; see the notes after them.", "structure": {"cell": {"a": 8.898, "c": 14.793}, "sites": [["H", "6c", 0, 0, 0.2189], ["H", "18f", 0.0061, 0.1662, 0.0734], ["Si", "6c", 0, 0, 0.3174], ["Si", "18f", 0.0092, 0.5553, 0.2275], ["O", "18f", 0.0081, 0.4135, 0.158], ["O", "18f", 0.0856, 0.8875, 0.6459]], "relaxed_in": "r²SCAN+rVV10", "starting_structure": "a measured one from the Crystallography Open Database"}, "values": {"gap_slope_with_pressure_meV_per_GPa": -84.7, "gap_slope_with_log_volume_eV": 1.14, "least_direct_gap_slope_with_log_volume_eV": 0.67, "hydrostatic_bulk_modulus_GPa": 13.5}, "ground_state": {"method": "r²SCAN+rVV10", "program": "dft", "energy_above_hull_meV_per_atom": 35, "band_gap_eV": 6.82, "magnetic_order": "none"}, "notes_on_the_results": {"notes": ["With 2% less and more volume (steps of 0.02 in ln V), and the shape and atoms relaxed, the pressure changes by +0.29 and −0.25 GPa, which is a bulk modulus of 13.5 GPa. Each 1% of volume changes a by 0.34% and c by 0.31%.", "The r²SCAN+rVV10 gap changes by −23 meV when squeezed and by +23 meV when stretched, so dE/d ln V is 1.14 eV and dE/dP is −84.7 meV per GPa.", "The least direct gap changes by −13 meV when squeezed and by +14 meV when stretched, so its dE/d ln V is 0.67 eV and its dE/dP is −49.4 meV per GPa.", "A slope of under 1 eV in the volume is within the method's error, so even its sign is unsure.", "The remaining notes are on the crystal's structure and ground state.", "Its volume ends 6% smaller than in the measured structure from which it began. The calculation leaves out thermal and zero-point expansion."]}, "run_times": {"this_property": ["r²SCAN+rVV10 relaxation in a fixed cell, 7 runs (28 atoms, 162 k-points): from 6 s to 17 s (both of those: 1 step) on 16 vCPUs, summing to 92 s.", "r²SCAN+rVV10 single point with band energies, 3 runs (28 atoms, 32 k-points, bands at 14 k-points): 5 to 10 s each on 16 vCPUs (Intel Xeon), summing to 20 s.", "Together these used 30 vCPU-minutes."]}}